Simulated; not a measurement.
{"formula": "Cr(SeO3)2", "space_group": "P2_1/c", "property": "electronic permittivity and Born charges", "method": {"name": "HSE06 perturbation theory, with the ions held, on the structure from r²SCAN+U (U = 1 eV on Cr), in its magnetic order", "program": "dft", "known_error": "In our tests of HSE06 on 15 magnetic insulators, beside four in which it gave no value or didn't finish, the electronic permittivity was typically 6% from the measured one, and no crystal's mean error was much over 10%, except in two compounds of Eu, whose values were 20 and 51% too high."}, "notes": ["The indices and the reflectance, at normal incidence, hold well below the gap and above the vibrations, and the polarisability is by Clausius and Mossotti's relation. A single permittivity is a mean over directions, and the single index and the reflectance follow from the mean electronic permittivity. The principal indices are listed lowest first, and the birefringence is their spread.", "Tensors have x along a and y in the plane of a and b, and a Born tensor is that of the atom at its site's listed position, with a row for each direction of the field. An element's sites are numbered in the structure's order.", "The structure's stability wasn't tested in HSE06.", "The remaining notes are on the crystal's structure and ground state.", "r²SCAN+U can choose the wrong magnetic order, or give one to a crystal that really has none."], "caution": "Some of these results are doubtful; see the notes after them.", "structure": {"cell": {"a": 5.13, "b": 6.894, "c": 8.921, "beta": 124.87}, "sites": [["Cr", "2a", 0, 0, 0], ["Se", "4e", 0.3106, 0.1722, 0.8003], ["O", "4e", 0.1909, 0.0906, 0.2414], ["O", "4e", 0.2882, 0.7107, 0.5907], ["O", "4e", 0.2967, 0.1623, 0.9867]], "relaxed_in": "r²SCAN+U (U = 1 eV on Cr)", "starting_structure": "a guess, made by putting other elements into another crystal's structure, and relaxing or resizing it with learned potentials"}, "values": {"electronic_permittivity": 4.31, "refractive_index": 2.08, "principal_refractive_indices": [1.996, 2.037, 2.191], "birefringence": 0.195, "reflectance_below_the_gap": 0.122, "electronic_polarisability_Å3_per_formula_unit": 16.2, "electronic_permittivity_tensor": [[4.69, 0, 0.24], [0, 3.98, 0], [0.24, 0, 4.26]], "born_charges_e": [{"site": "Cr", "mean": 5.67, "tensor": [[6.01, -1.33, 1.38], [-0.73, 4.94, 2.19], [-0.38, -0.86, 6.05]]}, {"site": "Se", "mean": 3.5, "tensor": [[4.14, 0.18, -0.34], [-0.62, 3.07, -1.71], [0.52, -1.93, 3.28]]}, {"site": "O1", "mean": -2.23, "tensor": [[-1.08, -0.18, -0.2], [-0.17, -2.85, -1.64], [-0.13, -2.21, -2.77]]}, {"site": "O2", "mean": -2.16, "tensor": [[-3.15, -0.91, -1.56], [-1.32, -1.56, -0.73], [-1.09, -0.63, -1.77]]}, {"site": "O3", "mean": -1.94, "tensor": [[-2.91, -0.72, 1.42], [-0.76, -1.14, 0.67], [0.89, 0.36, -1.76]]}]}, "ground_state": {"method": "r²SCAN+U", "program": "dft", "energy_above_hull_meV_per_atom": 0, "magnetic_order": "ferromagnetic"}, "notes_on_the_results": {"notes": ["Where the gap without exact exchange is narrow or closed, as it is here, HSE06's electronic permittivity can be far off.", "The remaining notes are on the crystal's structure and ground state.", "In our tests on oxides of tetravalent or pentavalent Cr, so narrow a gap in r²SCAN with a U was typically a quarter of HSE06's. So it may be several times too narrow, though the only one that we could set against measurement was too wide."]}, "run_times": {"this_property": ["HSE06 single point (18 atoms, 36 k-points, spin-polarised): 6.5 min on 16 vCPUs (Intel Xeon).", "HSE06 DFPT permittivity and Born charges with their ground state (18 atoms, 36 k-points, further k-points of its own for the field's response, spin-polarised): 9.2 min on 32 vCPUs (Intel Xeon).", "Together these used 6.6 vCPU-hours."]}}